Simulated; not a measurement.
{"formula": "Hf2Ti3Cu2", "space_group": "R3m", "property": "plasma frequency and Fermi velocity", "method": {"name": "r²SCAN", "program": "The DFT code and BoltzTraP2 26.3.1", "known_error": "In our tests on 28 metals, its plasma frequencies missed the measured ones by 13% in the median and were mostly too high, most of all in the magnets Fe and FeSn, at 1.7 and 2.6 times the measured."}, "notes": ["BoltzTraP2 interpolated the bands from 765 irreducible k-points. The sums over the Fermi surface are at 300 K, without spin–orbit coupling. The plasma frequency is Drude's, unscreened. All electrons are taken to have one mean free path λ, which isn't calculated. Correlations that make electrons heavier are left out.", "These are the figures of the magnetic order that is given, and can change much with that order.", "The remaining notes are on the crystal's structure and ground state.", "r²SCAN can give a metal moments that are too large, or that the real one lacks, and can choose the wrong order."], "structure": {"cell": {"a": 4.558, "c": 19.807}, "sites": [["Hf", "3a", 0, 0, 0], ["Hf", "3a", 0, 0, 0.4317], ["Ti", "3a", 0, 0, 0.1671], ["Ti", "3a", 0, 0, 0.5775], ["Ti", "3a", 0, 0, 0.8485], ["Cu", "3a", 0, 0, 0.2938], ["Cu", "3a", 0, 0, 0.7159]], "relaxed_in": "r²SCAN", "starting_structure": "a calculated one from the Open Quantum Materials Database"}, "values": {"plasma_frequency_eV": 2.0, "rms_fermi_velocity_1e5_m_per_s": 2.03, "resistivity_times_mean_free_path_1e-16_ohm_m2": 27.0, "lowest_plasma_frequency_eV": 1.99, "highest_plasma_frequency_eV": 2.01, "resistivity_times_mean_free_path_along_best_axis_1e-16_ohm_m2": 26.4, "resistivity_times_mean_free_path_along_worst_axis_1e-16_ohm_m2": 28.3}, "ground_state": {"method": "r²SCAN", "program": "dft", "energy_above_hull_meV_per_atom": 87, "magnetic_order": "antiferromagnetic"}, "notes_on_the_results": {"notes": ["The plasma frequency is 1.99 eV in the ab plane and 2.01 along c, with a root mean square of 2.00. On their own k-mesh, these sums have 0.63 states per eV and atom at the Fermi level.", "The resistivity times λ is 26.4 × 10⁻¹⁶ Ω m² in the ab plane and 28.3 along c, with a harmonic mean of 27.0."]}, "run_times": {"this_property": ["r²SCAN single point with band energies, 8 runs (14 atoms, 432 k-points, spin-polarised): from 61 s (bands at 48 k-points) to 4.2 min (bands at 264 k-points) on 16 vCPUs (Intel Xeon), summing to 25 min.", "BoltzTraP2, band interpolation and Boltzmann transport, 4 runs (14 atoms, 20 bands): from 4 s (48 irreducible k-points) to 10 s (765 irreducible k-points) on 4 vCPUs (AMD EPYC), summing to 27 s.", "Together these used 6.7 vCPU-hours."]}}